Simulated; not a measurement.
{"formula": "PbPaWO6", "space_group": "P-31c", "property": "Bader charges", "method": {"name": "r²SCAN, with Bader's analysis of the density", "program": "our DFT code", "known_error": "In our tests on over 100 crystals, our DFT code's and VASP's mean charges of an element differed by 0.01 e in the median, and by about 0.3 e at most, in perchlorates, where our DFT code's match a calculation with all the electrons."}, "notes": ["A Bader charge is not an oxidation state: in a salt it's usually smaller, and in an alloy it also counts how the atoms share the space.", "Our own script averages the atoms' charges, and gives any maximum of the density on a bond between two like atoms of a non-metal or metalloid to those atoms.", "The values leave out spin–orbit coupling.", "The remaining notes are on the crystal's structure and ground state.", "Few compounds of Pa have been made, so a missing competing phase is likelier than usual.", "The magnetic orders were compared without spin–orbit coupling, which is strong on W, and can change which is lowest.", "r²SCAN can choose the wrong magnetic order, or give one to a crystal that really has none."], "caution": "The crystal's structure or ground state is in some doubt; see the notes after the results.", "structure": {"cell": {"a": 5.65, "c": 10.186}, "sites": [["Pb", "2b", 0, 0, 0], ["Pa", "2c", "1/3", "2/3", 0.25], ["W", "2d", "2/3", "1/3", 0.25], ["O", "12i", 0.0285, 0.3857, 0.6459]], "relaxed_in": "r²SCAN", "starting_structure": "a calculated one from the Alexandria database"}, "values": {"mean_charges_e": {"Pb": 1.52, "Pa": 2.9, "W": 2.83, "O": -1.21}, "mean_basin_volumes_Å3": {"Pb": 22.6, "Pa": 16.7, "W": 9.9, "O": 15.3}}, "ground_state": {"method": "r²SCAN", "program": "our DFT code", "energy_above_hull_meV_per_atom": 150, "magnetic_order": "ferromagnetic", "kind_of_order_is_decided_in_this_method": false}, "notes_on_the_results": {"notes": ["The remaining notes are on the crystal's structure and ground state.", "The magnetic order is undecided, since the lowest states are too close to rank with confidence.", "The W ions lie on a symmetry axis and, by a rough count from the net moment, may have their d level partly filled, and no run started from a Jahn–Teller distortion that alternates from ion to ion. So r²SCAN could have missed a gap that needs such a distortion, or an order of the orbitals or charges.", "Without a U, the gap in r²SCAN of a compound with moments on an open d shell can be several times too narrow."]}, "run_times": {"this_property": ["Our DFT code, r²SCAN single point with Bader charges (18 atoms, 384 k-points, spin-polarised): 48 s on 16 vCPUs (Intel Xeon)."]}}